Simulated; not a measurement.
{"formula": "Ba2NiPd3Sn4", "space_group": "P-4m2", "property": "Bader charges", "method": {"name": "r²SCAN, with Bader's analysis of the density", "program": "our DFT code", "known_error": "In our tests on over 100 crystals, our DFT code's and VASP's mean charges of an element differed by 0.01 e in the median, and by about 0.3 e at most, in perchlorates, where our DFT code's match a calculation with all the electrons."}, "notes": ["Sites are numbered by element in the order of the structure's list, and are given only where an element's atoms differ by 0.05 e or more.", "A Bader charge is not an oxidation state: in a salt it's usually smaller, and in an alloy it also counts how the atoms share the space.", "Our own script averages the atoms' charges, and gives any maximum of the density on a bond between two like atoms of a non-metal or metalloid to those atoms.", "Electrons between the atoms, as in an electride, count as an atom's unless the density has a maximum there.", "The values leave out spin–orbit coupling."], "values": {"mean_charges_e": {"Ba": 1.28, "Ni": -0.39, "Pd": -0.85, "Sn": 0.1}, "charges_of_unlike_sites_e": {"Pd1": -0.76, "Pd2": -0.9, "Sn1": 0.15, "Sn2": 0.16, "Sn3": 0.04}, "mean_basin_volumes_Å3": {"Ba": 26.1, "Ni": 18.3, "Pd": 24.0, "Sn": 24.5}}, "structure": {"cell": {"a": 4.717, "c": 10.809}, "sites": [["Ba", "2g", 0, 0.5, 0.2445], ["Ni", "1a", 0, 0, 0], ["Pd", "1b", 0.5, 0.5, 0], ["Pd", "2g", 0, 0.5, 0.631], ["Sn", "1c", 0.5, 0.5, 0.5], ["Sn", "1d", 0, 0, 0.5], ["Sn", "2g", 0, 0.5, 0.89]], "relaxed_in": "r²SCAN", "starting_structure": "a calculated one from the Alexandria database"}, "ground_state": {"method": "r²SCAN", "program": "our DFT code", "energy_above_hull_meV_per_atom": 32, "magnetic_order": "none"}, "run_times": {"this_property": ["Our DFT code, r²SCAN single point with Bader charges (10 atoms, 384 k-points): 65 s on 4 vCPUs (AMD EPYC)."]}}